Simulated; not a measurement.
{"formula": "Ca5Pt2Ag2", "space_group": "Cmce", "property": "electric field gradients and quadrupole couplings", "method": {"name": "r²SCAN", "program": "dft", "known_error": "These runs use's own PAW data, which differ from the ground state's."}, "notes": ["The gradients are for atoms at rest. Vzz is the tensor's principal value of largest size. A coupling is the size of eQVzz/h, for the isotope's tabulated quadrupole moment Q (Stone, IAEA, INDC(NDS)-0833, 2021). A site's number counts its element's sites in the structure's order.", "Spin–orbit coupling is left out, which can move the gradients at and beside Pt. In our tests it moved some heavy elements' by next to nothing, and Bi's in Bi₂Se₃ by over half.", "We haven't compared a gradient at Pt with measurement, so the known error doesn't cover it."], "caution": "Some of these results are doubtful; see the notes after them.", "structure": {"cell": {"a": 15.499, "b": 7.736, "c": 7.769}, "sites": [["Ca", "4a", 0, 0, 0], ["Ca", "16g", 0.1273, 0.1725, 0.3297], ["Pt", "8f", 0, 0.1253, 0.6264], ["Ag", "8d", 0.2103, 0, 0]], "relaxed_in": "r²SCAN", "starting_structure": "a calculated one from the Alexandria database"}, "values": {"sites": {"Ca1": {"Vzz_1e21_V_per_m2": 2.4, "asymmetry": 0.08, "isotope": "43Ca", "quadrupole_coupling_size_MHz": 2.37, "highest_NQR_line_MHz": 0.507}, "Ca2": {"Vzz_1e21_V_per_m2": 0.79, "asymmetry": 0.83, "isotope": "43Ca", "quadrupole_coupling_size_MHz": 0.775, "highest_NQR_line_MHz": 0.154}, "Pt": {"Vzz_1e21_V_per_m2": -16.9, "asymmetry": 0.0, "Vzz_axis": "towards a neighbouring Pt"}, "Ag": {"Vzz_1e21_V_per_m2": -1.09, "asymmetry": 0.65}}}, "ground_state": {"method": "r²SCAN", "program": "dft", "energy_above_hull_meV_per_atom": 37, "magnetic_order": "none"}, "notes_on_the_results": {"notes": ["Among the atoms of Pt, Vzz lies along 2 different directions.", "By Löwdin's projections in the DFT code, Pt's d orbitals hold 9.23 electrons, and dxy + dx²−y² − (dxz + dyz)/2 − dz² is +0.04, with z along the axis of Vzz. These counts move charge from anions to cations, so they compare only between sites with like neighbours, and to about 0.03 electron. A positive imbalance makes Vzz more positive, but uneven p orbitals, which aren't counted, often outweigh it.", "The gradient at Pt is what is left of large parts that cancel.", "At Ca1, Ca2 and Ag, a coarser mesh of k-points may change the gradient by up to a quarter, or by 0.04 × 10²¹ V/m² where it is small.", "Where the asymmetry is near 1, Vzz's sign and axis say little."]}, "run_times": {"this_property": ["r²SCAN single point with electric field gradients (18 atoms, 480 k-points): 3.0 min on 4 vCPUs (Intel Xeon).", "r²SCAN single point with electric field gradients on a coarser k-mesh as a check (18 atoms, 200 k-points): 72 s on 4 vCPUs (Intel Xeon).", "r²SCAN single point (18 atoms, 200 k-points): 40 s on 16 vCPUs (Intel Xeon).", "Together these used 28 vCPU-minutes."]}}